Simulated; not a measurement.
{"formula": "Mg3Si6As8", "space_group": "P4_332", "property": "band gap under pressure", "method": {"name": "r²SCAN, from cells of slightly less and more volume with the shape and atoms relaxed, at 0 K", "program": "dft", "known_error": "In our tests of r²SCAN on nine mostly stiff crystals without moments, the gap's dE/d ln V was on average 1.0 eV from the measured one and its dE/dP 7 meV per GPa, though a soft crystal's error per GPa can be many times that."}, "notes": ["The remaining notes are on the crystal's structure and ground state.", "The gap in r²SCAN is typically 20 to 30% too narrow, by our tests."], "caution": "Some of these results are doubtful; see the notes after them.", "values": {"gap_slope_with_pressure_meV_per_GPa": 3.2, "gap_slope_with_log_volume_eV": -0.16, "least_direct_gap_slope_with_log_volume_eV": -0.09, "hydrostatic_bulk_modulus_GPa": 50.6}, "structure": {"cell": {"a": 11.657}, "sites": [["Mg", "4a", 0.125, 0.125, 0.125], ["Mg", "8c", 0.4893, 0.4893, 0.4893], ["Si", "24e", 0.051, 0.3208, 0.4184], ["As", "8c", 0.3554, 0.3554, 0.3554], ["As", "24e", 0.111, 0.1345, 0.3721]], "relaxed_in": "r²SCAN", "starting_structure": "a calculated one from the Open Quantum Materials Database"}, "ground_state": {"method": "r²SCAN", "program": "dft", "energy_above_hull_meV_per_atom": 0, "band_gap_eV": 2.01, "magnetic_order": "none"}, "notes_on_the_results": {"notes": ["With 2% less and more volume (steps of 0.02 in ln V), and the shape and atoms relaxed, the pressure changes by +1.05 and −0.97 GPa, which is a bulk modulus of 50.6 GPa.", "The r²SCAN gap changes by +1 meV when squeezed and by −5 meV when stretched, so dE/d ln V is −0.16 eV and dE/dP is 3.2 meV per GPa. The two sides differ, so that slope is rough.", "The least direct gap changes by +1 meV when squeezed and by −3 meV when stretched, so its dE/d ln V is −0.09 eV and its dE/dP is 1.8 meV per GPa. The two sides differ, so that slope is rough.", "A slope of under 1 eV in the volume is within the method's error, so even its sign is unsure."]}, "run_times": {"this_property": ["r²SCAN relaxation in a fixed cell, 3 runs (68 atoms, 32 k-points): from 64 s (3 steps) to 1.8 min (5 steps) on 16 vCPUs (Intel Xeon), summing to 4.5 min.", "r²SCAN single point with band energies, 3 runs (68 atoms, 2×2×2 k-mesh, bands at 21 k-points): 1.8 to 1.9 min each on 16 vCPUs (Intel Xeon), summing to 5.5 min.", "Together these used 2.7 vCPU-hours."]}}